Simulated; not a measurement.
{"formula": "MnPdTe", "space_group": "F-43m", "property": "relaxed structure and formation energy", "method": {"name": "r²SCAN", "program": "dft", "known_error": "On magnetic metals in our tests, it missed measured formation enthalpies by 0.08 eV per atom and volumes by 2% on average. Its competing phases and elements may have used any of our builds. Put on one zero, their energies agreed within 0.13 meV per atom in nine of ten, but about one magnetic run in fifty ended in another state."}, "notes": ["A learned potential took the relaxation's first steps, and DFT finished it. No distortion of lower symmetry was looked for, except any that an order of spins or orbitals brings, so the crystal may be unstable against one.", "The values with spin–orbit coupling rest on a further run, with no atom moved and the spins started along c. All the others leave it out.", "The hull is built from a list of measured and predicted phases of these elements, in the same method. Most of those were relaxed by a learned potential and then loosely by DFT, which in a few left the potential's cell as it was.", "In our tests the cohesive energies of 22 transition metals missed by 0.4 eV per atom on average, and a compound carries its elements' errors in proportion.", "The relaxed crystal is itself among the listed phases, one from the Materials Project.", "r²SCAN can give a metal moments that are too large, or that the real one lacks, and can choose the wrong order.", "r²SCAN's large moments on Mn made several metals' volumes over 5% too large in our tests."], "caution": "Some of these results are doubtful; see the notes after them.", "values": {"formation_energy_eV_per_atom": -0.462, "energy_above_hull_meV_per_atom": 58, "cohesive_energy_eV_per_atom": 3.66, "band_gap_eV": 0.0, "states_at_fermi_level_per_eV_per_atom": 0.02, "unenhanced_sommerfeld_coefficient_mJ_per_K2_per_mol_of_atoms": 0.05, "density_g_per_cm3": 7.61, "volume_Å3_per_atom": 21.01, "magnetic_order": "antiferromagnetic", "kind_of_order_is_decided_in_this_method": true, "net_moment_μB_per_formula_unit": 0.0, "formation_energy_with_spin_orbit_eV_per_atom": -0.453, "band_gap_with_spin_orbit_eV": 0.0, "states_at_fermi_level_with_spin_orbit_per_eV_per_atom": 0.03, "dimensions_of_bonding": 3, "is_polar": false, "nearest_neighbours_Å": {"Mn–Pd": 2.74, "Pd–Te": 2.74}, "neighbours": {"Mn": "4 Pd at 2.74 Å and 6 Te at 3.16 Å", "Pd": "4 Mn at 2.74 Å and 4 Te at 2.74 Å [PdTe₄ tetrahedron]", "Te": "4 Pd at 2.74 Å and 6 Mn at 3.16 Å"}, "lowest_mixture_of_other_formulas": [{"formula": "MnTe", "space_group": "P4/nmm", "share_of_atoms": 0.427, "formation_energy_eV_per_atom": -0.607, "structure_is_from": "our own calculations"}, {"formula": "Pd3Te2", "space_group": "R32", "share_of_atoms": 0.299, "formation_energy_eV_per_atom": -0.398, "structure_is_from": "OQMD"}, {"formula": "Mn7Pd9", "space_group": "I4/mmm", "share_of_atoms": 0.274, "formation_energy_eV_per_atom": -0.521, "structure_is_from": "the Materials Project"}], "energy_above_that_mixture_meV_per_atom": 58}, "structure": {"cell": {"a": 6.317}, "sites": [["Mn", "4a", 0, 0, 0], ["Pd", "4c", 0.25, 0.25, 0.25], ["Te", "4b", 0.5, 0.5, 0.5]], "relaxed_in": "r²SCAN", "before_relaxation": {"source": "a calculated one from the Materials Project", "space_group": "F-43m", "cell": {"a": 6.342}, "sites": [["Mn", "4a", 0, 0, 0], ["Pd", "4c", 0.25, 0.25, 0.25], ["Te", "4b", 0.5, 0.5, 0.5]]}}, "notes_on_the_results": {"notes": ["The states at the Fermi level are averaged over about 0.1 eV. Its bands overlap so little that this average may be what gives it most of them, so they and the Sommerfeld coefficient are only rough.", "Through its 6 Te, Mn shares faces with 4 Pd, edges with 12 Mn, and corners with 6 Mn (Mn–Te–Mn 180°) and 12 Pd. Through its 4 Te, Pd shares faces with 4 Mn, and corners with 12 Mn and 12 Pd (Pd–Te–Pd 109°).", "The formation energy is relative to antiferromagnetic δ-Mn (lower in r²SCAN than its usual form), fcc Pd (ferromagnetic in r²SCAN, unlike the real metal; the moments lower that metal by about 10 meV per Pd atom) and trigonal Te.", "The MnTe in the mixture lies 49 meV per atom below its usual form, which is in space group P6_3/mmc (COD 1537607).", "Learned potentials relaxed some other structures of this formula and put them higher, and DFT didn't calculate them, so one may still be lower. Of those with another symmetry than this one, the nearest is in space group Pnma, and is estimated to lie about 180 meV per atom higher.", "Any gap is under 0.05 eV, as the valence and conduction bands touch or nearly do. They are at most 0.01 eV apart.", "With spin–orbit coupling it has no gap, as the valence and conduction bands overlap by at least 0.02 eV. Without it there is none, as they touch.", "Its bands, in r²SCAN, touch or overlap only slightly, and that functional can close a real gap."]}, "run_times": {"relaxation_and_ground_state": ["r²SCAN single point, 6 runs (spin-polarised): from 5 s (3 atoms, 9×9×9 k-mesh, light settings) to 38 s (12 atoms, 256 k-points, light settings) on 4 vCPUs (AMD EPYC), summing to 89 s.", "r²SCAN single point, 2 runs (spin-polarised): 15 s (6 atoms, 1,728 k-points) and 41 s (12 atoms, 864 k-points) on 16 vCPUs (AMD EPYC).", "r²SCAN relaxation (3 atoms, 9×9×9 k-mesh, spin-polarised, 4 steps): 10 s on 4 vCPUs (AMD EPYC).", "r²SCAN relaxation, 2 runs (3 atoms, spin-polarised, 4 steps): 8 s (15×15×15 k-mesh) and 10 s (3,456 k-points) on 16 vCPUs (AMD EPYC).", "r²SCAN single point with band energies, 4 runs (12 atoms, 864 k-points, spin-polarised): from 40 s (bands at 23 k-points) to 1.9 min (bands at 278 k-points) on 16 vCPUs, summing to 4.7 min.", "r²SCAN single point with density of states (12 atoms, 75 k-points, 600-point k-mesh for the density of states, spin-polarised): 34 s on 16 vCPUs (AMD EPYC).", "r²SCAN+SOC single point with density of states (12 atoms, 75 k-points, 600-point k-mesh for the density of states): 3.0 min on 16 vCPUs (AMD EPYC).", "r²SCAN+SOC single point with band energies (12 atoms, 75 k-points, bands at 11 k-points): 78 s on 16 vCPUs (AMD EPYC).", "Together these used 3.0 vCPU-hours."]}}